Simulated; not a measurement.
{"formula": "MoO3", "space_group": "Pc", "property": "spin–orbit splittings at the band edges", "method": {"name": "r²SCAN with spin–orbit coupling", "program": "dft", "known_error": "In our tests on 11 semiconductors with no atom heavier than tellurium, r²SCAN's split-off energies were typically 5% under the measured ones (in Carrier and Wei, arXiv:cond-mat/0403409), while its gaps are usually too narrow, and its spin splittings have had only one test against measurement (Sakano et al., arXiv:1205.3005)."}, "notes": ["The bands, and so the gap, were made self-consistent with spin–orbit coupling, with no atom moved.", "Coordinates of k are in the reciprocal axes of the conventional cell.", "The remaining notes are on the crystal's structure and ground state.", "The gap in r²SCAN+rVV10 is typically 20 to 30% too narrow, by our tests."], "caution": "The crystal's structure or ground state is in some doubt; see the notes after the results.", "values": {"r²SCAN_gap_without_the_coupling_eV": 1.56, "r²SCAN_gap_with_the_coupling_eV": 1.56, "valence_top_at": "zone-boundary point k = (0.5, 0, 0)", "conduction_bottom_at": "Γ", "valence_spin_splitting_meV": 0, "valence_spin_splitting_coefficient_α_eV_Å": "under 0.05", "conduction_spin_splitting_meV": 0, "conduction_spin_splitting_coefficient_α_eV_Å": 0.09}, "measured": ["Measured on MoO3 (Pnma): band gap 2.9 eV (direct).", "Measured on MoO3 (orthorhombic layered, Pnma): band gap 3.0 eV.", "Measured on MoO3 (Pnma): optical gap 3.0 eV (optical absorption)."], "structure": {"cell": {"a": 8.363, "b": 4.878, "c": 5.328, "beta": 112.34}, "sites": [["Mo", "2a", 0, 0.23, 0], ["Mo", "2a", 0.4989, 0.2696, 0.2446], ["O", "2a", -0.024, 0.5398, 0.1695], ["O", "2a", 0.107, -0.0299, 0.8019], ["O", "2a", 0.2937, 0.39, 0.1203], ["O", "2a", 0.482, 0.0244, 0.9339], ["O", "2a", 0.6026, 0.5064, 1.0299], ["O", "2a", 0.8024, 0.0815, 0.8817]], "relaxed_in": "r²SCAN+rVV10", "starting_structure": "a calculated one from the Materials Project"}, "ground_state": {"method": "r²SCAN+rVV10", "program": "dft", "energy_above_hull_meV_per_atom": 79, "magnetic_order": "none"}, "notes_on_the_results": {"notes": ["Without the coupling, neither edge is a threefold level that lies clear of the other bands, so no split-off energy is given.", "Spins at the valence edge: the band's two branches lie within 1 meV of each other. Near the zone-boundary point k = (0.5, 0, 0) they have no splitting that is linear in k, or one with a coefficient under 0.05 eV Å.", "Spins at the conduction edge: the band's two branches lie within 1 meV of each other. Near Γ they part by 2αk, with a linear coefficient α of 0.09 eV Å along [0 1 0] and next to nothing across it. The spins keep mostly to one axis, along [3 0 1]. Their component along it makes up 100% of their squared length, with each direction of k weighted by its splitting squared. By the same measure, Rashba's pattern makes up 52%.", "The remaining notes are on the crystal's structure and ground state.", "The crystal's relaxation moved far from the starting structure.", "The crystal lies 79 meV per atom above another structure of this formula, in space group P2_1/c."]}, "run_times": {"this_property": ["r²SCAN single point (16 atoms, 48 k-points): 11 s on 4 vCPUs (AMD EPYC).", "r²SCAN single point (16 atoms, 192 k-points): 12 s on 16 vCPUs (Intel Xeon).", "r²SCAN single point with band energies (16 atoms, 48 k-points, bands at 113 k-points): 10 s on 16 vCPUs (AMD EPYC).", "r²SCAN single point with band energies, 2 runs (16 atoms, 48 k-points): 9 s (bands at 10 k-points) and 16 s (bands at 25 k-points) on 4 vCPUs (AMD EPYC).", "r²SCAN+SOC single point with band energies (16 atoms, 48 k-points, with a search for the band edges over many further k-points): 42 s on 16 vCPUs (AMD EPYC).", "Together these used 19 vCPU-minutes."]}}